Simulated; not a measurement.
{"formula": "CaScIrO6", "space_group": "P-31c", "property": "a calculation that gave no result", "of": {"calculation": "magnetocrystalline anisotropy", "settings": {"functional": "r2SCAN", "self-consistent": false}}, "method": {"name": "magnetocrystalline anisotropy, for the crystal as relaxed in r²SCAN", "program": "dft"}, "notes": ["The remaining notes are on the crystal's structure and ground state.", "Without a U, r²SCAN can turn an insulating oxide or halide with moments into a metal.", "The magnetic orders were compared without spin–orbit coupling, which is strong on Ir, and can change which is lowest.", "r²SCAN can give a metal moments that are too large, or that the real one lacks, and can choose the wrong order."], "caution": "The crystal's structure or ground state is in some doubt; see the notes after the results.", "structure": {"cell": {"a": 5.27, "c": 9.759}, "sites": [["Ca", "2b", 0, 0, 0], ["Sc", "2c", "1/3", "2/3", 0.25], ["Ir", "2d", "2/3", "1/3", 0.25], ["O", "12i", 0.0279, 0.3771, 0.6409]], "relaxed_in": "r²SCAN", "starting_structure": "a calculated one from the Alexandria database"}, "ground_state": {"method": "r²SCAN", "program": "dft", "energy_above_hull_meV_per_atom": 92, "magnetic_order": "ferromagnetic"}, "notes_on_the_results": {"notes": ["The anisotropy is not settled, since the spins' response to spin–orbit coupling could not be solved.", "The remaining notes are on the crystal's structure and ground state.", "The Ir ions lie on a symmetry axis and, by a rough count from the net moment, may have their d level partly filled. Uniform strains that split it led to no clearly lower state, but no run started from a Jahn–Teller distortion that alternates from ion to ion. So r²SCAN could have missed a gap that needs such a distortion, or an order of the orbitals or charges."]}, "run_times": {"this_calculation": ["r²SCAN single point with force-theorem magnetic anisotropy, stopped by an error (18 atoms, 196 k-points, spin-polarised): 34 s on 16 vCPUs (AMD EPYC)."]}}